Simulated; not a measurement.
{"formula": "MgCdSe2", "space_group": "P3m1", "property": "lattice thermal conductivity", "of": {"temperature_K": 300}, "method": {"name": "the phonons' Boltzmann equation with three-phonon, four-phonon and isotope scattering, and wave-like tunnelling between branches, on forces from r²SCAN+rVV10", "program": "The DFT code, phono3py 4.13 and FourPhonon 1.3, with our own scripts for the force constants", "known_error": "In our test of r²SCAN near 300 K on 44 crystals that are bonded in three dimensions, it lay typically 13% above single crystals' measured values and 50% above polycrystals', and one in ten was off by a factor of 2."}, "notes": ["Mg and Cd are ordered here on sites with like surroundings, over which a real sample may mix them at random. The conductivity is the ordered model's. Scattering by disorder is left out, so the disordered alloy's may be several times lower, above all where it mixes unlike masses.", "The conductivity is a mean over directions, for the perfect lattice as it is at 0 K, whether or not that survives to this temperature.", "The force constants were fitted to the forces in 150 randomly displaced supercells, with Born charges found by perturbation theory with r²SCAN.", "The strongest bonds set the cubic forces' share, which says little of a loosely held atom.", "The carriers' medians are weighted by the heat that each mode carries, and that of the free path needn't be the product of the other two. These medians follow whichever modes still carry the heat, so more scattering can raise them.", "Branches are counted from the lowest at each wavevector.", "The phonons' mesh has 3,971 wavevectors, and a listed mode's share of the heat is that of all its equivalent wavevectors together. The modes nearest Γ also stand for the longer waves that the mesh misses, so their shares, and those of the lowest frequencies, depend on the mesh. The four-phonon rates are sampled at random, so the lifetime and share of a mode that is scattered mostly that way can be far off.", "Tunnelling between branches is in the conductivity, and is left out of the shares of the heat and of the medians.", "The grains' walls are taken to scatter every phonon. The values by axis within one grain have the bulk crystal's tunnelling.", "An element's sites are numbered in the order in which the structure lists them.", "Wavevectors q are in the reciprocal axes of the conventional cell.", "The remaining notes are on the crystal's structure and ground state.", "The gap in r²SCAN+rVV10 is typically 20 to 30% too narrow, by our tests."], "structure": {"cell": {"a": 4.262, "c": 6.922}, "sites": [["Mg", "1a", 0, 0, 0], ["Cd", "1b", "1/3", "2/3", 0.4932], ["Se", "1a", 0, 0, 0.6285], ["Se", "1b", "1/3", "2/3", 0.1111]], "relaxed_in": "r²SCAN+rVV10", "starting_structure": "a calculated one from the Open Quantum Materials Database"}, "values": {"conductivity_W_per_m_K": 7.6, "conductivity_by_axis_W_per_m_K": {"a": 8.0, "b": 8.0, "c": 6.7}, "isotopically_pure_conductivity_W_per_m_K": 7.8, "conductivity_in_100_nm_grains_W_per_m_K": 4.1, "conductivity_by_axis_within_one_100_nm_grain_W_per_m_K": {"a": 4.6, "b": 4.6, "c": 3.1}, "frequency_below_which_heat_is_carried_in_100_nm_grains_cm-1": {"50%": 56, "90%": 103}, "percent_of_heat_by_the_lowest_three_branches_in_100_nm_grains": 58, "lattice_thermal_diffusivity_mm2_per_s": 5.3, "isochoric_heat_capacity_MJ_per_m3_K": 1.43, "heat_carriers": {"median_free_path_nm": 60, "median_speed_km_per_s": 1.7, "median_lifetime_ps": 34, "percent_of_heat_capacity_that_carries_half_the_heat": 1.9}, "frequency_below_which_heat_is_carried_cm-1": {"50%": 38, "90%": 87}, "percent_of_heat_by_frequency_cm-1": {"0 to 20": 27, "20 to 40": 27, "40 to 60": 18, "60 to 80": 16, "80 to 100": 7, "100 to 120": 3, "over 120": 4}, "percent_of_heat_by_branch": {"1": 20, "2": 26, "3": 26, "4": 13, "5": 12, "6": 1, "7 to 12": 1}, "modes_that_carry_the_most_heat": [{"branch": 3, "at": "q = (1/19, 0, 0)", "equivalent_wavevectors": 6, "frequency_cm-1": 19, "speed_km_per_s": 3.9, "lifetime_ps": 240, "percent_of_heat": 5.0}, {"branch": 2, "at": "q = (1/19, 0, 0)", "equivalent_wavevectors": 6, "frequency_cm-1": 9, "speed_km_per_s": 1.8, "lifetime_ps": 690, "percent_of_heat": 3.3}, {"branch": 1, "at": "q = (1/19, 0, 0)", "equivalent_wavevectors": 6, "frequency_cm-1": 8, "speed_km_per_s": 1.7, "lifetime_ps": 550, "percent_of_heat": 2.2}, {"branch": 3, "at": "q = (0, 1/19, 1/11)", "equivalent_wavevectors": 6, "frequency_cm-1": 25, "speed_km_per_s": 3.8, "lifetime_ps": 120, "percent_of_heat": 2.0}, {"branch": 3, "at": "q = (1/19, 0, 1/11)", "equivalent_wavevectors": 6, "frequency_cm-1": 25, "speed_km_per_s": 3.7, "lifetime_ps": 100, "percent_of_heat": 1.8}, {"branch": 2, "at": "q = (0, 1/19, 1/11)", "equivalent_wavevectors": 6, "frequency_cm-1": 13, "speed_km_per_s": 2.3, "lifetime_ps": 260, "percent_of_heat": 1.7}, {"branch": 2, "at": "q = (1/19, 0, 1/11)", "equivalent_wavevectors": 6, "frequency_cm-1": 13, "speed_km_per_s": 2.4, "lifetime_ps": 250, "percent_of_heat": 1.7}, {"branch": 3, "at": "q = (0, 0, 1/11)", "equivalent_wavevectors": 2, "frequency_cm-1": 19, "speed_km_per_s": 4.3, "lifetime_ps": 180, "percent_of_heat": 1.6}], "heat_capacity_weighted_anharmonic_linewidth_percent_of_frequency": 1.4, "cubic_forces_at_classical_thermal_displacements_percent_of_harmonic": 24, "four_phonon_percent_of_heat_carrying_phonons_scattering": 22, "tunnelling_percent_of_conductivity": 1}, "ground_state": {"method": "r²SCAN+rVV10", "program": "dft", "energy_above_hull_meV_per_atom": 13, "magnetic_order": "none"}, "notes_on_the_results": {"notes": ["The conductivity would be 32% higher without four-phonon scattering, and 3% lower in the relaxation-time approximation.", "Our own correction for the longest sound waves, which phono3py's mesh samples poorly, gives 10% of the conductivity.", "By the fitted force constants, the lowest optical mode at Γ is 44 cm⁻¹, moving the atoms mostly perpendicular to c, with 61% of its kinetic energy on Se (50% on Se2 and 11% on Se1), 24% on Cd and 15% on Mg; and the lowest mode of the waves that double the cell, at A, is 29 cm⁻¹, moving the atoms mostly perpendicular to c, with 62% of its kinetic energy on Cd and 38% on Se (38% on Se1). Under 40 cm⁻¹ the fit can be off by tens of cm⁻¹, and can hide a weak instability.", "A separate calculation of its harmonic spectrum, by frozen waves, found no imaginary mode at its own wavevectors."]}, "run_times": {"this_property": ["Drawing of randomly displaced supercells: 1 s on 4 vCPUs (Intel Xeon).", "r²SCAN+rVV10 single point, 70 runs: from 10 s (24 atoms, 12 k-points) to 55 s (32 atoms, 36 k-points) on 16 vCPUs (AMD EPYC), summing to 20 min.", "r²SCAN+rVV10 single point, 84 runs: from 12 s (16 atoms, 2×2×2 k-mesh) to 46 s (28 atoms, 2×2×2 k-mesh) on 4 vCPUs (AMD EPYC), summing to 38 min.", "r²SCAN DFPT permittivity and Born charges with their ground state (4 atoms, 196 k-points, further k-points of its own for the field's response): 46 s on 4 vCPUs (AMD EPYC).", "phono3py and FourPhonon, phonon Boltzmann transport with three-phonon scattering and randomly sampled four-phonon processes, after a fit of force constants to given forces (4 atoms, 3,971 three-phonon q-points): 5.7 min on 16 vCPUs (AMD EPYC).", "Together these used 9.5 vCPU-hours."]}}